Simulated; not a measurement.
{"formula": "Sc2GeBr2", "space_group": "R-3m", "property": "electric field gradients and quadrupole couplings", "method": {"name": "r²SCAN+rVV10", "program": "dft", "known_error": "In our tests on 74 crystals, 83 quadrupole couplings of various elements lay typically 10% from the measured ones, and within 25% four times in five, though small ones can be far off."}, "notes": ["The gradients are for atoms at rest. Vzz is the tensor's principal value of largest size. A coupling is the size of eQVzz/h, for the isotope's tabulated quadrupole moment Q (Stone, IAEA, INDC(NDS)-0833, 2021)."], "caution": "The crystal's structure or ground state is in some doubt; see the notes after the results.", "structure": {"cell": {"a": 3.855, "c": 28.653}, "sites": [["Sc", "6c", 0, 0, 0.3861], ["Ge", "3a", 0, 0, 0], ["Br", "6c", 0, 0, 0.222]], "relaxed_in": "r²SCAN+rVV10", "starting_structure": "a calculated one, made by putting other elements into a structure from the Materials Project or the Crystallography Open Database and relaxing it with the learned potential PET-OMat"}, "values": {"sites": {"Sc": {"Vzz_1e21_V_per_m2": 0.185, "asymmetry": 0.0, "isotope": "45Sc", "quadrupole_coupling_size_MHz": 0.987, "highest_NQR_line_MHz": 0.211}, "Ge": {"Vzz_1e21_V_per_m2": -1.76, "asymmetry": 0.0, "isotope": "73Ge", "quadrupole_coupling_size_MHz": 8.32, "highest_NQR_line_MHz": 1.39}, "Br": {"Vzz_1e21_V_per_m2": -0.97, "asymmetry": 0.0, "Vzz_axis": "along c", "isotope": "79Br", "quadrupole_coupling_size_MHz": 7.24, "highest_NQR_line_MHz": 3.62}}}, "ground_state": {"method": "r²SCAN+rVV10", "program": "dft", "energy_above_hull_meV_per_atom": 0, "magnetic_order": "none"}, "notes_on_the_results": {"notes": ["By Löwdin's projections, Br's p orbital along the axis of Vzz holds 1.81 electrons, and the two across it 1.80 each on average. These counts move charge from anions to cations, so they compare only between sites with like neighbours, and to about 0.03 electron. In our tests an imbalance of under 0.2 electron followed the gradient poorly.", "The remaining notes are on the crystal's structure and ground state.", "In r²SCAN+rVV10, a gap as narrow as this crystal's is often half the real one, or less."]}, "run_times": {"this_property": ["r²SCAN+rVV10 single point with electric field gradients, 2 runs (5 atoms): 4 s (2,000 k-points) and 12 s (3,888 k-points) on 16 vCPUs.", "r²SCAN+rVV10 single point (5 atoms, 784 k-points): 17 s on 4 vCPUs (Intel Xeon).", "Together these used 5.4 vCPU-minutes."]}}